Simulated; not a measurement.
{"formula": "Sb2S3", "space_group": "C2/m", "property": "point defect", "of": {"defect": "Al on Sb's site", "site": ["Sb", "4i", 0.1284, 0, 0.4894]}, "method": {"name": "HSE06 supercell at one k-point, with the atoms held where r²SCAN+rVV10 left them after a search in PBEsol, and corrected for its size", "program": "VASP 6.6.1, with our DFT code for the band gap and the permittivities, and pydefect 0.10.1 for the correction"}, "notes": ["Only the nearest neighbours are listed, so longer bonds may be left out.", "The remaining notes are on the crystal's structure and ground state.", "The gap in r²SCAN+rVV10 is typically 20 to 30% too narrow, by our tests."], "caution": "Some of these results are doubtful; see the notes after them.", "structure": {"cell": {"a": 13.762, "b": 3.805, "c": 11.176, "beta": 80.95}, "sites": [["Sb", "4i", 0.1284, 0, 0.4894], ["Sb", "4i", 0.2847, 0, 0.8319], ["S", "4i", 0.1342, 0, 1.0729], ["S", "4i", 0.2925, 0, 0.3682], ["S", "4i", 0.4263, 0, 0.6556]], "relaxed_in": "r²SCAN+rVV10", "starting_structure": "a guess, made by putting other elements into a known structure and scaling its cell"}, "values": {"host_band_gap_eV": 1.61, "stable_charges": null, "transition_levels": [{"charges": "0/-2", "above_valence_band_eV": null, "below_conduction_band_eV": null}]}, "ground_state": {"method": "r²SCAN+rVV10", "program": "our DFT code", "energy_above_hull_meV_per_atom": 50, "magnetic_order": "none"}, "notes_on_the_results": {"notes": ["Charges from 0 to −2 were calculated, in a supercell of 50 atoms whose images lie 11.2 Å apart. There, at one mean-value k-point, away from Γ, VASP relaxed ten defect structures with PBEsol, and then, with r²SCAN+rVV10, the best at each charge that the defect held. A relaxation stops, often at its first step in the second functional, once it is predicted to gain under 4 meV more in the first or 8 meV in the second, and that gain is counted. One that runs out of steps may have up to 50 meV left. The size correction (after Kumagai and Oba) uses a static permittivity of 9 to 70 by axis. Of two sites it is on the one that is lowest at a charge of −2, by 0.22 eV in PBEsol. Its other charges were started only there, and on another site its levels may differ.", "VASP then ran HSE06 on two of the defect's structures and on the perfect cell, with the atoms held. Those are the states that were stable in r²SCAN or might become so, and the hybrid hasn't tested any other charge. The valence-band top is the perfect cell's highest level, moved by r²SCAN's step from its k-point to the true top, and the gap of 1.6 eV is HSE06's by our DFT code. These values leave out spin–orbit coupling, which narrows the ground state's gap by 0.04 eV.", "As the Fermi level rises through the gap, the defect's charge seems to go from 0 to −2. (0/−2) isn't settled: at a charge of −1, not every starting structure settled in the search for a distortion that traps its hole. Whatever that state's energy, the charges 0 and −2 cross 1.52 eV above the valence-band top and 0.09 eV below the conduction-band bottom. The charge of 0 may not be stable at all, since the state at a charge of −1 may lie lower. No positive state was found to be stable in the gap.", "Counting from the valence-band top, the study from r²SCAN+rVV10's energies, in the same gap, has (0/−2) unsettled at 1.49 eV.", "At a charge of −2, it has 5 S at 2.32 to 2.55 Å and 1 Sb at 2.74 Å, where Sb had 5 S at 2.44 to 2.81 Å, and lies 0.3 Å off the site, and one Sb atom has moved 1.2 Å towards the defect's site. At a charge of 0, it has 5 S at 2.25 to 2.46 Å, where Sb had 5 S at 2.44 to 2.81 Å, and lies 0.7 Å off the site.", "No run was made at a positive charge, since the search stops where PBEsol shows no level of the defect's own for more holes, so such a state isn't ruled out. Not every starting structure settled in the search for a distortion that traps a hole at a charge of −2, so a lower state at a charge of −1 may have been missed.", "The remaining notes are on the crystal's structure and ground state.", "The crystal's relaxation moved far from the starting structure.", "Started from a learned potential's guess instead, DFT relaxes the crystal into another form, with space group C2/m and 26.08 Å³ per atom, which is 12 meV per atom lower.", "The crystal lies 50 meV per atom above another structure of this formula, one from the Materials Project in space group Pnma."], "on_the_method": {"known_error": "This sort of defect wasn't checked systematically, but donors' levels deeper than 0.1 eV were 0.3 eV from measured ones on average, and anion vacancies' 0.5 eV."}}, "run_times": {"this_property": ["Our DFT code, r²SCAN single point, 2 runs (10 atoms): 7 s (36 k-points) and 14 s (144 k-points) on 4 vCPUs (AMD EPYC).", "Our DFT code, r²SCAN single point with band energies (10 atoms, 36 k-points, bands at 98 k-points): 6 s on 16 vCPUs (AMD EPYC).", "Our DFT code, r²SCAN single point with band energies, 2 runs (10 atoms, 36 k-points): 9 s (bands at 15 k-points) and 12 s (bands at 31 k-points) on 4 vCPUs (AMD EPYC).", "Our DFT code, HSE06 single point with band energies (10 atoms, 60 k-points, bands at 3 k-points): 2.5 min on 16 vCPUs (AMD EPYC).", "Our DFT code, r²SCAN single point with band energies (10 atoms, 96 k-points, bands at 4 k-points): 12 s on 4 vCPUs (Intel Xeon).", "Our DFT code, r²SCAN DFPT Γ-point phonons, permittivity and Born charges with their ground state (10 atoms, 96 k-points, further k-points of its own for the field's response): 47 s on 16 vCPUs (AMD EPYC).", "Our DFT code, r²SCAN DFPT Γ-point phonons with their ground state (10 atoms, 405 k-points): 82 s on 16 vCPUs (AMD EPYC).", "pydefect, finite-size charge corrections, 9 runs: 2 to 3 s each on 4 vCPUs (AMD EPYC), summing to 20 s.", "Its runs, timed or not, include those on the perfect crystal, and the semilocal search for the defect's structures."]}}